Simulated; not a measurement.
{"formula": "AmOCl", "space_group": "P4/nmm", "property": "optical response and colour of a metal", "method": {"name": "r²SCAN", "program": "dft", "known_error": "In our tests on 21 metals, its reflectance near 633 nm missed the measured one by 4 percentage points in the median, but by 19 to 28 in copper, TiN and AuAl₂, and in an earlier test by 38 in VN."}, "notes": ["The spectrum is that of independent particles, without local fields or spin–orbit coupling. The free electrons' damping isn't calculated, but taken as 0.1 eV. The transitions between bands are smeared by 0.1 eV, and their lifetimes, which would smooth peaks and dips, are left out.", "A reflectance is a flat surface's at normal incidence, and the colour is that of its mirror reflection in daylight. They and ε are means over polarisations. The film is free-standing and has that mean ε, and the sunlight is AM1.5G. The sphere is far smaller than the wavelength, and a value for a range is a mean over photon energy.", "These are the figures of the magnetic order that is given, and can change much with that order. The plasma energy and colour can be far off if the moments are false. Correlation, which makes the electrons of a narrow f band heavier, is left out, so the real plasma energies are probably lower. r²SCAN misplaces the f levels of Am, so the transitions from or to them are unreliable.", "The lowest plasmon is taken as the first energy at which ε₁ rises through zero with an ε₂ under 2, or under 5 if that zero is sharp. The strongest peak of energy loss can lie far higher. Over 8 eV ε₁ often grazes zero, so the plasmon can be many eV wide, and another zero could have counted. Its energy hasn't been tested against measurement.", "The remaining notes are on the crystal's structure and ground state.", "Nearly all the compounds of Am from which the hull is built are copies of like elements' compounds, so a missing competing phase is likelier than usual.", "A partly filled 5f shell has several states in r²SCAN, and a calculation can end in one that is up to 0.1 eV per atom above the lowest, with another gap and another ranking of the magnetic orders. In our tests against measurement, r²SCAN bound trivalent americium too weakly, by about 0.8 eV for each Am atom, and tetravalent by 0.4. So it can make americium divalent where it really isn't.", "The ground state's moments on americium are the spins alone, without the orbital moments that spin–orbit coupling brings. In trivalent americium, the usual kind, the orbital moment cancels the spin, so americium may really have no moment.", "r²SCAN can give a metal moments that are too large, or that the real one lacks, and can choose the wrong order."], "caution": "The crystal's structure or ground state is in some doubt; see the notes after the results.", "structure": {"origin_choice": 2, "cell": {"a": 3.973, "c": 6.937}, "sites": [["Am", "2c", 0.25, 0.25, 0.1755], ["O", "2a", 0.75, 0.25, 0], ["Cl", "2c", 0.25, 0.25, 0.6311]], "relaxed_in": "r²SCAN", "starting_structure": "a measured one from the Crystallography Open Database"}, "values": {"unscreened_plasma_energy_of_free_electrons_eV": 0.51, "least_unscreened_plasma_energy_over_polarisations_eV": 0.16, "polarisation_of_plasmon_and_onset": "across c", "lowest_plasmon_eV": 13.8, "interband_onset_eV": null, "reflectance_percent": {"450 nm": 15, "550 nm": 13, "633 nm": 12, "650 nm": 12}, "permittivity_at_633_nm": {"ε1": 4.3, "ε2": 0.15}, "interband_ε2": {"0.5 eV": 3.2, "0.75 eV": 2.8, "1 eV": 1.9, "1.25 eV": 1.2, "1.5 eV": 0.9, "2 eV": 0.15, "3 eV": 0.28, "5 eV": 2.1}, "colour_CIELAB": {"L*": 43, "a*": -1, "b*": -4, "C*": 4}, "sunlight_absorbed_by_an_opaque_piece_percent": 87, "daylight_through_a_10_nm_film_percent": 95, "width_of_hyperbolic_range_eV": 0.0, "absorption_of_a_small_sphere_in_water_um2_per_um3": {"400 to 700 nm": 0.55, "700 to 1350 nm": 2.9}, "mean_interband_ε2_from_800_to_2500_nm": 2.1}, "ground_state": {"method": "r²SCAN", "program": "dft", "energy_above_hull_meV_per_atom": 0, "magnetic_order": "ferromagnetic", "kind_of_order_is_decided_in_this_method": false}, "notes_on_the_results": {"notes": ["The DFT code chose how many empty bands to sum for the spectrum, and its ε₁ includes the higher ones' part at each photon energy. The spectrum's run starts from the saved density of an earlier SCF, which was checked to have the ground state's energy and moments. That SCF may have taken several tries, with other starts or solvers. Those count in the run's time, but not in its input, iterations or warnings.", "The free electrons' plasma energy is 0.51 eV (0.6 across c and 0.2 along c). The plasmon is given for light polarised across c, where the crystal conducts best. That polarisation's ε₁ first rises through zero at 0.43 eV, but with an ε₂ of 4.4 that is too damped to count as a plasmon. With such a loss a zero counts only if its width is under a fifth of its energy, and this one's width is 0.27 eV, which depends on the assumed damping. The lowest zero that is sharp, or has little loss, is the plasmon at 13.80 eV.", "Up to 8 eV, the mean ε₂ of the transitions between bands has local peaks of 3.2 at 4.5 eV and 3.9 at 6.4 eV. For light polarised across c, the ε₂ of the transitions between bands is already over 1 at 0.3 eV, the lowest energy that is looked at, so no onset is given. But it falls under 1 higher up. Counting only energies below 5 eV, it stays there longest from 1.54 eV, and that stretch ends at 4.19 eV. A clear window, in which it stays under 1 just above the plasmon, is looked for only where the plasmon lies under 5 eV.", "Between 0.5 and 5 eV, a small sphere of it in water absorbs with its most prominent peak at 4.52 eV, where its cross-section for each volume is 16 μm² per μm³ and ε is 4.7 + 3.6i for the polarisation that absorbs most. The sphere's plasmon needs ε₁ near −3.5 and a small ε₂.", "From 0.3 eV, the lowest energy that is looked at, to 0.42 eV, ε₁ is negative for one polarisation and positive for another. But to count as hyperbolic it has to be larger in size than ε₂ in both, and no such range is 0.05 eV wide. Within that stretch it comes nearest at 0.32 eV, where ε is −4.8 + 8.7i across c and 6.9 + 2.0i along c.", "The remaining notes are on the crystal's structure and ground state.", "The magnetic order is undecided, since the lowest states are too close to rank with confidence.", "r²SCAN puts the filled 5f levels of americium too high and the empty ones too low, which can close a gap, and then makes its magnetic order unreliable. Such salts are usually insulators, so the real crystal may well have a gap."]}, "run_times": {"this_property": ["r²SCAN single point with independent-particle optics (6 atoms, 784 k-points, k·p interpolation between the k-points, spin-polarised): 11 min on 16 vCPUs (Intel Xeon)."]}}